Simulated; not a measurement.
{"formula": "Ca3Ni2Ga9", "space_group": "Immm", "property": "Bader charges", "method": {"name": "r²SCAN, with Bader's analysis of the density", "program": "our DFT code", "known_error": "In our tests on over 100 crystals, our DFT code's and VASP's mean charges of an element differed by 0.01 e in the median, and by about 0.3 e at most, in perchlorates, where our DFT code's match a calculation with all the electrons."}, "notes": ["Sites are numbered by element in the order of the structure's list, and are given only where an element's atoms differ by 0.05 e or more.", "A Bader charge is not an oxidation state: in a salt it's usually smaller, and in an alloy it also counts how the atoms share the space.", "Our own script averages the atoms' charges, and gives any maximum of the density on a bond between two like atoms of a non-metal or metalloid to those atoms.", "Electrons between the atoms, as in an electride, count as an atom's unless the density has a maximum there."], "structure": {"cell": {"a": 4.183, "b": 9.673, "c": 12.214}, "sites": [["Ca", "2a", 0, 0, 0], ["Ca", "4i", 0, 0, 0.3064], ["Ni", "4h", 0, 0.2011, 0.5], ["Ga", "2d", 0.5, 0, 0.5], ["Ga", "8l", 0, 0.283, 0.1269], ["Ga", "8l", 0, 0.3623, 0.3422]], "relaxed_in": "r²SCAN", "starting_structure": "a calculated one from the Alexandria database"}, "values": {"mean_charges_e": {"Ca": 1.34, "Ni": -0.45, "Ga": -0.35}, "charges_of_unlike_sites_e": {"Ga1": -0.24, "Ga2": -0.3, "Ga3": -0.42}, "mean_basin_volumes_Å3": {"Ca": 13.3, "Ni": 15.8, "Ga": 19.5}}, "ground_state": {"method": "r²SCAN", "program": "our DFT code", "energy_above_hull_meV_per_atom": 60, "magnetic_order": "none"}, "run_times": {"this_property": ["Our DFT code, r²SCAN single point with Bader charges (14 atoms, 375 k-points): 18 s on 16 vCPUs (AMD EPYC)."]}}